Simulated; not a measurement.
{"property": "core-level binding energies and their shifts (XPS)", "surface": "Ge(100)-(2×1), with one Cl on each dimer atom", "species": "Hf(NMe2)4 (tetrakis(dimethylamido)hafnium), after a reaction on the surface. It has become C8H24ClHfN4 (with Cl from the slab, bonded to the surface's Ge). Within the slab 1 Ge–Cl bond opened.", "structure_from": "r²SCAN+rVV10 in our DFT code relaxed it, after a search with a learned potential. That search was for the whole adsorbate and met this product on the way, so other products may lie lower, and the barrier to it wasn't calculated. In that functional it lies at -1.30 eV from the clean slab and the free adsorbate.", "series": ["Core levels of the products of the adsorption of compounds of Hf on Ge(100)-(2×1), with one Cl on each dimer atom, changing the ligands", "Core levels of the products of the adsorption of the compounds M(NMe2)4 on Ge(100)-(2×1), with one Cl on each dimer atom, changing the central atom M", "Core levels of the products of the adsorption of Hf(NMe2)4 on Ge(100), changing how the surface is ended"], "slab": "The slab was cut from the bulk crystal, with 7 atomic layers and an H-capped back. The lowest 2 layers and their H are held. Here its cell has 56 Ge, 40 H, 8 Cl, Hf, 8 C and 4 N in all, on 1.28 nm², which makes 0.78 of the added species per nm².", "definition": "A binding energy is the energy that takes one electron out of that atom's core shell, with the other electrons relaxed and the nuclei held, as in the main line of an X-ray photoelectron spectrum (XPS). It counts from the clean face's vacuum level, with the substrate's own lines held where they are on the clean face, as spectra are aligned in practice. A measured spectrum counts from the sample's Fermi level, and so lies several eV lower, so it's the distances between the lines here, the substrate's included, that compare with one. A shift is this line less the other, so that a positive one is a higher binding energy. Its initial-state part is the change in the depth of the shell's Kohn–Sham level without a hole, and its final-state part is the rest, which is negative where the hole is better screened. Satellites, multiplets and vibrations are left out.", "method": "Plane-wave PAW DFT in VASP 6.6.1, in r²SCAN, HSE06 and PBEsol, all on that one structure, with a cutoff of 450 eV, real-space projectors, Gaussian smearing of 0.05 eV, a shifted 2×2 mesh, and the Coulomb kernel cut off across the vacuum. The PAW files are Ge_d, H, Cl_GW, Hf_sv_GW, C and N_GW. Each energy is the difference of two self-consistent total energies, with and without the hole (ΔSCF). The hole is spherical and has no spin, and the rest of the core is frozen. The runs have no spin. The electron leaves the slab. Our own classical correction turns the thin slab, with a hole in every cell, into a thick solid with one hole. It treats the hole as a charge in a layered dielectric (after Komsa and Pasquarello, Phys. Rev. Lett. 110, 095505, 2013), whose permittivity is the slab's own answer to a field in r²SCAN. With a hole the bands' fillings are held, with few or no empty bands, so VASP's warnings of too few bands and of their order are expected. The energy is minimised until a step gains under 3 meV, or for at most 16 steps (twice, if those still gain over 30), in PBEsol from the ground state's orbitals, and then in each other functional from the last one's. That aims at the state which grows out of the ground state, though where the hole pulls an empty level down, electrons can drift into it. Ge's 3d shell is in the valence, so a hole in its 3p shell stands in for one in 3d. HSE06 took one point of that mesh, plus r²SCAN's change from there to the whole mesh. Charges are Bader's, from critic2, and count the hole's own. They're only a rough guide to a shift, since a hole makes its atom's basin swell, and the border between two atoms of one element moves easily. So a species' gain of Bader electrons overstates what the hole draws from the slab, most of all where its atom is bonded to the surface. A bond here is a distance within about 0.4 Å of the sum of two covalent radii.", "scale": "The calculation gives only differences, so each functional is made to match one measured line of each element, which no shift depends on: Hf 4f7/2 at 14.2 eV from the Fermi level in hafnium (as given by the X-Ray Data Booklet), with HSE06 made to match r²SCAN on HfCl4 gas instead; N 1s at 405.52 eV in NH3 gas (as given by Jana and Herbert, 2023); C 1s at 290.84 eV in CH4 gas (as given by Wang and Chong, 2025); Ge 3d5/2 at 36.85 eV in GeH4 gas (our estimate from the unresolved doublet's 36.9 eV in Perry and Jolly, 1973, on a later calibration); Cl 2p3/2 at 207.39 eV in HCl gas (as given by Beach, 1985). ", "known_errors": "Our lab check was on bare and ended faces of Si, Ge, diamond and SiC, small organic molecules on Si and Ge, and bare III–V faces. r²SCAN missed 31 measured shifts between two lines of one element in one sample by 0.12 eV on average, or 25% of their mean size (HSE06 by 0.12 eV and PBEsol by 0.14 eV), and by 0.6 at most, and had the right sign in 24 of the 25 of 0.2 eV or more. It missed 6 distances between lines of unlike elements by 0.17 eV on average, or 0.06% (HSE06 by 0.16 eV and PBEsol by 0.24 eV), and by 0.3 at most. In a change of those from one species or surface to another it missed by 0.23 eV, or 25% of the changes' mean size. That met our own marks. It had no case like this one, with such a species on this sort of substrate, so these values' errors may be larger. A transition metal's own line in a compound is less sure: r²SCAN missed 6 measured shifts of Ti, Cr, Fe and Co between gases by 0.45 eV on average, or 18% (HSE06 by 0.30 eV). The scale of Hf is set in a metallic crystal, and carries over to other materials less well. On such scales r²SCAN's binding energies of gases were off from measurements by -0.1 to +0.1 eV for Sn, -1.2 to -0.3 eV for Ti, -1.1 to -0.3 eV for Cr, +0.3 to +0.4 eV for Fe and +0.2 to +0.9 eV for Co (at most 0.3%), and no other element was tested. A distance between such a line and another element's has that error too, and shifts between like compounds should be surer. On the molecules by which we chose the PAW files, r²SCAN's shifts differed on average from those of all-electron PySCF, whose whole core relaxes, by 0.04 eV for Hf (2%; 3 molecules; 0.25 eV in the final-state part alone), 0.04 eV for N (1%; 8 molecules; 0.02 eV in the final-state part alone), 0.05 eV for C (1%; 10 molecules; 0.03 eV in the final-state part alone), 0.04 eV for Ge (1%; 5 molecules; 0.10 eV in the final-state part alone) and 0.09 eV for Cl (3%; 7 molecules; 0.03 eV in the final-state part alone). In tests on a few insulators and semiconductors, a line moved by 0.03 eV on average and 0.16 at most with the holes twice as far apart, at the same coverage (21 holes, in PBEsol); by 0.03 eV on average and 0.10 at most with a thicker slab (9 holes, in PBEsol); by 0.01 eV on average and 0.08 at most with a finer k-mesh (15 holes, in PBEsol); by 0.03 eV on average and 0.13 at most with a cutoff of 600 eV and exact projectors (9 holes, in r²SCAN). No shift of a surface species from a free molecule was checked against measurements, and such a one also has the error of the face's vacuum level. The lines are for this coverage, and include the field of the species in the other cells. In three PBEsol tests outside metals, a quarter of the coverage moved a line by 0.14 to 0.37 eV, or 14 to 27% of the species' change to the vacuum level. A line also depends on its structure: bonds 0.02 Å shorter moved one molecule's Hf 4f by 0.22 eV.", "substrate": {"about": "Its own lines are of a hole on one atom near the clean slab's middle, which is only 6 Å under its outermost atoms, moved by their initial-state shifts to the mean of that element's atoms there.", "binding_energy_eV": {"Ge 3d5/2": {"r²SCAN": 35.24, "HSE06": 35.37, "PBEsol": 35.2}}, "standard_deviation_of_those_atoms'_levels_in_r²SCAN_eV": {"Ge": 0.1}, "electronic_permittivity_in_the_slab's_middle_in_r²SCAN": 14.2, "change_of_the_vacuum_level_from_the_clean_face's_in_r²SCAN_eV": -0.79}, "lines": [{"line": "Hf 4f7/2", "atom": "Hf1", "which_is": "Hf in C8H24HfN4, bonded to 4 N, and to Cl of the surface", "atoms_like_it_with_itself": 1, "bond_lengths_ang": {"N": [1.99, 2.03, 2.05, 2.46], "surface Cl": [2.56]}, "height_over_the_clean_face's_outermost_heavy_atom_ang": 1.9, "binding_energy_eV": {"r²SCAN": 20.67, "HSE06": 20.64, "PBEsol": 20.34}, "shifts": [{"from": "free Hf(NMe2)4's Hf bonded to 4 N", "eV": {"r²SCAN": 0.47, "HSE06": 0.45, "PBEsol": 0.42}, "initial-state_part_in_r²SCAN_eV": 1.69, "final-state_part_in_r²SCAN_eV": -1.22}], "in_r²SCAN": {"bader_charge_without_and_with_the_hole_e": [2.33, 2.31], "species'_gain_of_bader_electrons_with_the_hole": 0.23, "correction_for_the_hole's_images_already_included_eV": 3.22}}, {"line": "N 1s", "atom": "N2", "which_is": "N in C8H24HfN4, bonded to 2 C and Hf, and to Ge of the surface", "atoms_like_it_with_itself": 1, "bond_lengths_ang": {"C": [1.48, 1.48], "Hf": [2.46], "surface Ge": [1.96]}, "height_over_the_clean_face's_outermost_heavy_atom_ang": -0.2, "binding_energy_eV": {"r²SCAN": 404.35, "HSE06": 404.44, "PBEsol": 404.41}, "shifts": [{"from": "free Hf(NMe2)4's N bonded to 2 C and Hf", "eV": {"r²SCAN": 1.39, "HSE06": 1.44, "PBEsol": 1.28}, "initial-state_part_in_r²SCAN_eV": 3.38, "final-state_part_in_r²SCAN_eV": -1.99}], "in_r²SCAN": {"bader_charge_without_and_with_the_hole_e": [-1.24, -1.18], "species'_gain_of_bader_electrons_with_the_hole": 0.36, "correction_for_the_hole's_images_already_included_eV": 2.78}}, {"line": "C 1s", "atom": "C3", "which_is": "C in C8H24HfN4, bonded to 3 H and N", "atoms_like_it_with_itself": 6, "bond_lengths_ang": {"H": [1.09, 1.1, 1.1], "N": [1.45]}, "height_over_the_clean_face's_outermost_heavy_atom_ang": 3.5, "binding_energy_eV": {"r²SCAN": 290.75, "HSE06": 290.74, "PBEsol": 290.71}, "shifts": [{"from": "free Hf(NMe2)4's C bonded to 3 H and N (the mean of 8 such atoms, at 290.92 eV in r²SCAN, which lie from 290.85 to 290.98)", "eV": {"r²SCAN": -0.17, "HSE06": -0.2, "PBEsol": -0.18}, "initial-state_part_in_r²SCAN_eV": 0.86, "final-state_part_in_r²SCAN_eV": -1.03}], "in_r²SCAN": {"bader_charge_without_and_with_the_hole_e": [0.48, -0.72], "species'_gain_of_bader_electrons_with_the_hole": 0.12, "range_of_the_like_atoms'_initial-state_shifts_from_this_one_eV": [-0.37, 0.23], "correction_for_the_hole's_images_already_included_eV": 3.37}}, {"line": "C 1s", "atom": "C4", "which_is": "C in C8H24HfN4, bonded to 3 H and N", "atoms_like_it_with_itself": 2, "bond_lengths_ang": {"H": [1.09, 1.09, 1.1], "N": [1.48]}, "height_over_the_clean_face's_outermost_heavy_atom_ang": -0.2, "binding_energy_eV": {"r²SCAN": 290.61, "HSE06": 290.66, "PBEsol": 290.5}, "shifts": [{"from": "free Hf(NMe2)4's C bonded to 3 H and N (the mean of 8 such atoms, at 290.92 eV in r²SCAN, which lie from 290.85 to 290.98)", "eV": {"r²SCAN": -0.3, "HSE06": -0.27, "PBEsol": -0.39}, "initial-state_part_in_r²SCAN_eV": 1.56, "final-state_part_in_r²SCAN_eV": -1.86}], "in_r²SCAN": {"bader_charge_without_and_with_the_hole_e": [0.26, -0.82], "species'_gain_of_bader_electrons_with_the_hole": 0.2, "range_of_the_like_atoms'_initial-state_shifts_from_this_one_eV": [0.0, 0.18], "correction_for_the_hole's_images_already_included_eV": 2.79}}, {"line": "N 1s", "atom": "N5", "which_is": "N in C8H24HfN4, bonded to 2 C and Hf", "atoms_like_it_with_itself": 3, "bond_lengths_ang": {"C": [1.45, 1.45], "Hf": [2.05]}, "height_over_the_clean_face's_outermost_heavy_atom_ang": 2.8, "binding_energy_eV": {"r²SCAN": 402.74, "HSE06": 402.75, "PBEsol": 402.93}, "shifts": [{"from": "free Hf(NMe2)4's N bonded to 2 C and Hf", "eV": {"r²SCAN": -0.22, "HSE06": -0.25, "PBEsol": -0.2}, "initial-state_part_in_r²SCAN_eV": 0.99, "final-state_part_in_r²SCAN_eV": -1.21}], "in_r²SCAN": {"bader_charge_without_and_with_the_hole_e": [-1.29, -1.2], "species'_gain_of_bader_electrons_with_the_hole": 0.18, "range_of_the_like_atoms'_initial-state_shifts_from_this_one_eV": [-0.01, 0.29], "correction_for_the_hole's_images_already_included_eV": 3.25}}, {"line": "Ge 3d5/2", "atom": "Ge6", "which_is": "surface Ge bonded to 3 Ge, and to N of the species", "atoms_like_it_with_itself": 1, "bond_lengths_ang": {"Ge": [2.47, 2.49, 2.55], "species N": [1.96]}, "height_over_the_clean_face's_outermost_heavy_atom_ang": -1.8, "doubt": "Its energy was slow to settle, probably as electrons drifted into a level that the hole pulls down. So every functional's value may include some or all of that transfer, and a measured line may be split, or lie higher. ", "binding_energy_eV": {"r²SCAN": 35.7, "HSE06": 35.92, "PBEsol": 35.61}, "shifts": [{"from": "the substrate's own line", "eV": {"r²SCAN": 0.46, "HSE06": 0.55, "PBEsol": 0.41}, "initial-state_part_in_r²SCAN_eV": 0.28, "final-state_part_in_r²SCAN_eV": 0.18}], "in_r²SCAN": {"bader_charge_without_and_with_the_hole_e": [0.59, 0.3], "correction_for_the_hole's_images_already_included_eV": 2.76}}, {"line": "Cl 2p3/2", "atom": "Cl7", "which_is": "surface Cl bonded to Hf of the species", "atoms_like_it_with_itself": 1, "bond_lengths_ang": {"species Hf": [2.56]}, "height_over_the_clean_face's_outermost_heavy_atom_ang": 0.1, "binding_energy_eV": {"r²SCAN": 203.48, "HSE06": 203.5, "PBEsol": 203.51}, "in_r²SCAN": {"bader_charge_without_and_with_the_hole_e": [-0.7, -0.04], "correction_for_the_hole's_images_already_included_eV": 2.85}}], "agreement_of_the_functionals": {"shifts_whose_sign_they_agree_on": 6, "shifts_whose_sign_they_disagree_on": 0, "their_mean_span": "0.09 eV, or 19% of the shifts' mean size"}, "clean_face's_top_atoms'_binding_energies_in_r²SCAN_eV": ["Cl bonded to Ge, 0.0 Å deep: 204.36", "Ge bonded to Cl and 3 Ge, 2.0 Å deep: 35.76", "Ge bonded to 4 Ge, 3.3 Å deep: 35.17"], "structure": {"about": "In Å, with z along the outward normal. The atoms with lines are numbered, and the rest of the species and the slab's nearest atoms follow.", "cell_ang": [[11.313, 0.0, 0.0], [0.0, 11.313, 0.0], [0.0, 0.0, 27.0]], "atoms": ["Hf1 0.00 0.00 0.00", "N2 -1.17 0.28 -2.14", "C3 0.82 -2.59 1.60", "C4 -2.62 -0.01 -2.10", "N5 -1.69 0.80 0.85", "Ge6 -0.38 -0.51 -3.75", "Cl7 1.79 0.00 -1.83", "C -2.84 0.09 1.36", "C -1.79 2.22 1.14", "H -2.93 0.19 2.45", "H -3.78 0.47 0.93", "H -2.78 -0.98 1.13", "H -2.65 2.68 0.64", "H -0.89 2.75 0.81", "H -1.89 2.40 2.21", "C 0.96 1.06 2.62", "N 1.35 0.90 1.22", "C 2.68 1.45 1.03", "H 0.94 2.12 2.91", "H -0.02 0.64 2.81", "H 1.68 0.56 3.28", "H 3.02 1.33 0.00", "H 3.41 0.94 1.69", "H 2.71 2.52 1.28", "C -0.97 -2.76 0.00", "N 0.00 -1.89 0.63", "H -1.54 -2.21 -0.77", "H -1.70 -3.16 0.71", "H -0.49 -3.60 -0.51", "H 1.53 -1.90 2.06", "H 0.20 -3.02 2.40", "H 1.38 -3.40 1.13", "C -1.03 1.75 -2.24", "H -2.80 -1.08 -2.01", "H -3.05 0.49 -1.23", "H -3.14 0.37 -2.99", "H 0.02 2.04 -2.23", "H -1.50 2.15 -3.15", "H -1.54 2.21 -1.40", "Ge 0.58 1.30 -5.12", "Cl -3.90 -3.28 -1.92", "Ge -2.25 -1.48 -5.10", "Cl 2.14 3.36 -2.04", "Ge 1.35 -2.38 -3.86", "Cl -4.12 3.11 -1.84", "Cl -1.01 -5.89 -1.99", "Cl 1.94 -3.37 -2.03", "Ge 2.49 2.33 -3.92", "Ge -2.43 4.25 -5.23", "Ge -3.24 -3.44 -3.98", "Cl -6.14 -0.05 -2.02", "Ge -4.36 3.39 -3.98", "Ge -5.23 1.47 -5.23", "Ge -7.05 0.51 -3.91", "Ge -0.91 2.76 -6.48", "Ge -3.73 -0.04 -6.48"]}, "run_times": ["the ground state of a slab in VASP, in PBEsol and then r²SCAN, with its answer to a field (117 atoms): 1,266 s on 16 vCPUs (Intel Xeon).", "the ground state of a slab in VASP, in PBEsol and then r²SCAN and then HSE06 (117 atoms): 4,171 s on 16 vCPUs (Intel Xeon).", "a core hole of a slab in VASP, in PBEsol and then r²SCAN, 7 runs (117 atoms): 730 to 1,059 s each on 16 vCPUs (AMD EPYC, Intel Xeon).", "a core hole of a slab in VASP, in PBEsol and then r²SCAN and then HSE06, 7 runs (117 atoms): 2,237 to 2,879 s each on 16 vCPUs (AMD EPYC, Intel Xeon)."]}